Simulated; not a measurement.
{"formula": "Cs2PtBr2Cl4", "space_group": "I4/mmm", "property": "band gap", "method": {"name": "HSE06, without phonons or spin–orbit coupling, but for the values that name the coupling", "program": "dft", "known_error": "We have no test on such crystals, and in our tests on nine compounds of Pd, Pt or Ir without moments, none an oxide, fluoride or chloride, HSE06 missed the measured gap by 0.3 eV on average, either way."}, "notes": ["If this gap lies between the filled and the empty d levels of Pt, excitations within that shell can absorb light far below it.", "The change that spin–orbit coupling makes to the gap is from HSE06 made self-consistent with it.", "Coordinates of k are in the reciprocal axes of the conventional cell."], "values": {"band_gap_eV": 2.62, "gap_type": "indirect", "valence_top_at": "Γ", "conduction_bottom_at": "zone-boundary point k = (0, 0, 1)", "least_direct_gap_eV": 2.74, "least_direct_gap_at": "zone-boundary point k = (0, 0, 1)", "band_gap_with_spin_orbit_eV": 2.53, "gap_type_with_spin_orbit": "indirect, but nearly direct", "least_direct_gap_with_spin_orbit_eV": 2.54}, "structure": {"cell": {"a": 7.413, "c": 9.916}, "sites": [["Cs", "4d", 0, 0.5, 0.25], ["Pt", "2a", 0, 0, 0], ["Br", "4e", 0, 0, 0.2509], ["Cl", "8h", 0.2231, 0.2231, 0]], "relaxed_in": "r²SCAN+rVV10", "starting_structure": "a calculated one, made by putting other elements into a structure from the Materials Project or the Crystallography Open Database and relaxing it with the learned potential PET-OMat"}, "ground_state": {"method": "r²SCAN+rVV10", "program": "dft", "energy_above_hull_meV_per_atom": 2, "band_gap_eV": 1.75, "band_gap_with_spin_orbit_eV": 1.56, "magnetic_order": "none"}, "notes_on_the_results": {"notes": ["The remaining notes are on the crystal's structure and ground state.", "The crystal's relaxation began in space group C2/m with 9 atoms in the primitive cell, and ended within 0.03 Å of the higher symmetry of space group I4/mmm."]}, "run_times": {"this_property": ["HSE06 single point with band energies (9 atoms, 45 k-points, bands at 4 k-points): 9 s on 16 vCPUs (AMD EPYC).", "HSE06 single point (9 atoms, 16 k-points): 8 s on 16 vCPUs (Intel Xeon).", "HSE06+SOC single point (9 atoms, 16 k-points): 37 s on 16 vCPUs (Intel Xeon).", "Together these used 14 vCPU-minutes."]}}